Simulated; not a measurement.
{"formula": "Ni3(SeO3)3·H2O", "space_group": "P-1", "property": "a calculation that gave no result", "of": {"calculation": "magnetocrystalline anisotropy", "settings": {"functional": "r2SCAN", "self-consistent": false}}, "method": {"name": "magnetocrystalline anisotropy, for the crystal as relaxed in r²SCAN+U (U = 2.4 eV on Ni)", "program": "dft"}, "notes": ["The remaining notes are on the crystal's structure and ground state.", "In our tests on oxides of divalent Mn or Ni, the gap in r²SCAN with a U was mostly too narrow, by up to 1.8 eV.", "r²SCAN+U can choose the wrong magnetic order, or give one to a crystal that really has none."], "caution": "The crystal's structure or ground state is in some doubt; see the notes after the results.", "structure": {"cell": {"a": 8, "b": 8.17, "c": 8.43, "alpha": 69.49, "beta": 62.62, "gamma": 67.87}, "sites": [["Ni", "1a", 0, 0, 0], ["Ni", "1h", 0.5, 0.5, 0.5], ["Ni", "2i", 0.1523, 0.5374, 0.3008], ["Ni", "2i", 0.2103, 0.3669, 0.8898], ["H", "2i", 0.4406, 0.3132, 0.0919], ["H", "2i", 0.4633, 0.6217, 0.8189], ["Se", "2i", 0.0676, 0.7368, 0.7363], ["Se", "2i", 0.2981, 0.1702, 0.5605], ["Se", "2i", 0.3246, 0.8297, 0.2027], ["O", "2i", 0.0373, 0.4462, 0.1701], ["O", "2i", 0.0503, 0.1914, 0.0623], ["O", "2i", 0.096, 0.3276, 0.5252], ["O", "2i", 0.1983, 0.7873, 0.1106], ["O", "2i", 0.2091, 0.0161, 0.7437], ["O", "2i", 0.2925, 0.6049, 0.7399], ["O", "2i", 0.306, 0.6372, 0.3768], ["O", "2i", 0.364, 0.2906, 0.6456], ["O", "2i", 0.4138, 0.3757, 0.1863], ["O", "2i", 0.4445, 0.2244, 0.9523]], "relaxed_in": "r²SCAN+U (U = 2.4 eV on Ni)", "starting_structure": "a measured one from the Crystallography Open Database"}, "ground_state": {"method": "r²SCAN+U", "program": "dft", "energy_above_hull_meV_per_atom": 0, "magnetic_order": "antiferromagnetic", "kind_of_order_is_decided_in_this_method": false}, "notes_on_the_results": {"notes": ["The anisotropy is not settled, since the spins' response to spin–orbit coupling comes out unstable. An unstable response may be the method's fault, or the calculated collinear order may be no minimum.", "The remaining notes are on the crystal's structure and ground state.", "The magnetic order is undecided, since the lowest states are too close to rank with confidence.", "In rougher runs, whose k-points may differ, another magnetic order lies only 1.2 meV per Ni above the one that is given, and has a gap in r²SCAN+U that is about 0.3 eV narrower."]}, "run_times": {"this_calculation": ["r²SCAN single point with force-theorem magnetic anisotropy, stopped by an error, 3 runs (72 atoms, 12 k-points, spin-polarised): 5.2 to 13 min each on 16 vCPUs (AMD EPYC), summing to 23 min."]}}